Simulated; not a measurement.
{"formula": "BaNbVO6", "space_group": "P3", "property": "Seebeck coefficient against doping and temperature", "of": {"carriers": "electrons"}, "method": {"name": "Boltzmann equation at a constant relaxation time, on r²SCAN's bands with spin–orbit coupling", "program": "The DFT code and BoltzTraP2 26.3.1", "known_error": "In our only tests with gaps over 1 eV in r²SCAN, on three oxides and TiCoSb, whose gaps reach 2.2 eV, it fell short of all 14 measured coefficients, typically by a third."}, "notes": ["BoltzTraP2 interpolated the bands from 64 k-points that symmetry leaves distinct, and misses further points near the edges by about 2 meV.", "Each mass is that of one parabolic band with as many electrons and the same conductivity or Seebeck coefficient.", "The values without an axis are for grains of all orientations side by side.", "While one sign of carrier conducts, the coefficient depends on how the relaxation time changes with energy, and not on its length. The second set of values has scattering in proportion to the density of states, which in doped crystals missed measurements by more, nearly always falling short, and sometimes had the wrong sign.", "Doping only moves the Fermi level in the static crystal's bands, which is crude at 10²¹ per cm³. Phonon drag and polarons are left out, and whether the crystal can be so doped or so heated isn't calculated.", "The remaining notes are on the crystal's structure and ground state.", "In our tests on thirteen oxides of pentavalent V, the gap in r²SCAN was from 13% narrower than the measured one to 30% wider, and more often wider."], "caution": "Some of these results are doubtful; see the notes after them.", "values": {"net_doping_per_cm3": [1e+18, 1e+19, 1e+20, 1e+21], "seebeck_coefficient_microvolt_per_K": {"300 K": [-785, -586, -389, -198], "600 K": [-861, -662, -464, -267], "900 K": [-894, -696, -497, -299]}, "seebeck_coefficient_with_scattering_by_density_of_states_microvolt_per_K": {"300 K": [-683, -485, -289, -106], "600 K": [-800, -602, -404, -210], "900 K": [-855, -657, -458, -262]}, "seebeck_coefficient_by_axis_microvolt_per_K": {"a": {"300 K": [-788, -590, -392, -200], "600 K": [-859, -660, -462, -264], "900 K": [-890, -692, -493, -295]}, "c": {"300 K": [-764, -566, -369, -180], "600 K": [-874, -675, -477, -283], "900 K": [-920, -721, -523, -326]}}, "conductivity_over_relaxation_time_1e18_per_ohm_m_s": {"300 K": [0.0022, 0.022, 0.21, 1.8], "600 K": [0.001, 0.01, 0.1, 0.96], "900 K": [0.00071, 0.0071, 0.07, 0.68]}, "conductivity_over_relaxation_time_by_axis_1e18_per_ohm_m_s": {"a": {"300 K": [0.0028, 0.028, 0.28, 2.4], "600 K": [0.0014, 0.014, 0.13, 1.3], "900 K": [0.00092, 0.0092, 0.091, 0.88]}, "c": {"300 K": [0.00084, 0.0083, 0.081, 0.66], "600 K": [0.00038, 0.0038, 0.038, 0.36], "900 K": [0.00029, 0.0029, 0.029, 0.28]}}, "fermi_level_above_the_conduction_band_bottom_eV": {"300 K": [-0.18, -0.12, -0.06, 0.01], "600 K": [-0.43, -0.31, -0.19, -0.07], "900 K": [-0.69, -0.51, -0.33, -0.15]}, "conductivity_mass_in_electron_masses": {"300 K": [13, 13, 13, 15], "600 K": [27, 27, 28, 29], "900 K": [40, 40, 40, 42]}, "seebeck_mass_in_electron_masses": {"300 K": [9.5, 9.6, 9.6, 9.4], "600 K": [8.6, 8.6, 8.6, 8.4], "900 K": [7.4, 7.4, 7.4, 7.3]}, "highest_power_factor_over_relaxation_time_1e10_W_per_m_K2_s": {"300 K": 7.2, "600 K": 6.8, "900 K": 6.1}, "doping_at_that_power_factor_per_cm3": {"300 K": 1e+21, "600 K": 1e+21, "900 K": 1e+21}, "seebeck_coefficient_at_that_power_factor_microvolt_per_K": {"300 K": -198, "600 K": -267, "900 K": -299}, "gap_of_these_bands_eV": 3.02}, "structure": {"cell": {"a": 5.203, "c": 5.691}, "sites": [["Ba", "1a", 0, 0, 0], ["Nb", "1b", "1/3", "2/3", 0.4543], ["V", "1c", "2/3", "1/3", 0.5493], ["O", "3d", 0.3961, 0.0156, 0.3083], ["O", "3d", 0.4084, 0.397, 0.6957]], "relaxed_in": "r²SCAN", "starting_structure": "a calculated one from the Alexandria database"}, "ground_state": {"method": "r²SCAN", "program": "dft", "energy_above_hull_meV_per_atom": 58, "magnetic_order": "none"}, "notes_on_the_results": {"notes": ["The electrons are so heavy that they may hop rather than move in bands, which the calculation assumes.", "The bands have a gap of 3.02 eV, against a gap of 3.04 eV without spin–orbit coupling.", "Within 0.3 eV of their bottom, the conduction bands have minima at a point near k = (0.67, −0.33, 0.14) (2 valleys), at L (3 valleys, in one spin–orbit branch, 0.04 eV higher), at A (one valley, in one spin–orbit branch, 0.08 eV higher), at a point near k = (0.48, −0.29, 0.04) (2 valleys, 0.12 eV higher) and further off at other points. Here k is in the reciprocal axes of the conventional cell. Valleys with a barrier of under 15 meV between them count as one. Where the coupling parts the spins, a valley that is named for a point may lie beside it.", "The highest power factor is sought among the dopings of 10¹⁷ to 10²¹ per cm³ that give the coefficient the carriers' own sign, and leave the Fermi level within 0.5 eV of the gap. At 300, 600 and 900 K it is still rising at one of those limits."]}, "run_times": {"this_property": ["r²SCAN+SOC single point with band energies, 2 runs (9 atoms, 81 k-points): 13 s (bands at 60 k-points) and 15 s (bands at 44 k-points) on 16 vCPUs (Intel Xeon).", "BoltzTraP2, band interpolation and Boltzmann transport (9 atoms, 20 bands, 64 irreducible k-points): 10 s on 4 vCPUs (AMD EPYC).", "BoltzTraP2, band interpolation and search for valleys (9 atoms, 20 bands, 64 irreducible k-points): 4 s on 4 vCPUs (AMD EPYC).", "Together these used 8.4 vCPU-minutes."]}}